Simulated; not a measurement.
{"formula": "La6Cu5Au", "space_group": "Immm", "property": "plasma frequency and Fermi velocity", "method": {"name": "r²SCAN", "program": "The DFT code and BoltzTraP2 26.3.1", "known_error": "In our tests on 28 metals, its plasma frequencies missed the measured ones by 13% in the median and were mostly too high, most of all in the magnets Fe and FeSn, at 1.7 and 2.6 times the measured."}, "notes": ["BoltzTraP2 interpolated the bands from 2236 irreducible k-points. The sums over the Fermi surface are at 300 K, without spin–orbit coupling. The plasma frequency is Drude's, unscreened. All electrons are taken to have one mean free path λ, which isn't calculated. Correlations that make electrons heavier are left out."], "structure": {"cell": {"a": 5.187, "b": 7.355, "c": 15.567}, "sites": [["La", "4g", 0, 0.2438, 0], ["La", "8l", 0, 0.2534, 0.3309], ["Cu", "2b", 0, 0.5, 0.5], ["Cu", "4i", 0, 0, 0.1658], ["Cu", "4j", 0.5, 0, 0.3321], ["Au", "2c", 0.5, 0.5, 0]], "relaxed_in": "r²SCAN", "starting_structure": "a calculated one from the Alexandria database"}, "values": {"plasma_frequency_eV": 4.55, "rms_fermi_velocity_1e5_m_per_s": 5.46, "resistivity_times_mean_free_path_1e-16_ohm_m2": 13.6, "lowest_plasma_frequency_eV": 4.41, "highest_plasma_frequency_eV": 4.77, "resistivity_times_mean_free_path_along_best_axis_1e-16_ohm_m2": 12.4, "resistivity_times_mean_free_path_along_worst_axis_1e-16_ohm_m2": 14.5}, "ground_state": {"method": "r²SCAN", "program": "dft", "energy_above_hull_meV_per_atom": 57, "magnetic_order": "none"}, "notes_on_the_results": {"notes": ["The plasma frequency is 4.77 eV along a, 4.47 along c and 4.41 along b, with a root mean square of 4.55. On their own k-mesh, these sums have 0.66 states per eV and atom at the Fermi level.", "The resistivity times λ is 12.4 × 10⁻¹⁶ Ω m² along a, 14.1 along c and 14.5 along b, with a harmonic mean of 13.6."]}, "run_times": {"this_property": ["r²SCAN single point with band energies, 11 runs (12 atoms, 144 k-points): from 8 s (bands at 50 k-points) to 1.7 min (bands at 745 k-points) on 16 vCPUs, summing to 9.5 min.", "BoltzTraP2, band interpolation and Boltzmann transport, 5 runs (12 atoms): from 3 s (10 bands, 50 irreducible k-points) to 27 s (11 bands, 2,236 irreducible k-points) on 4 vCPUs (Intel Xeon), summing to 44 s.", "Together these used 2.6 vCPU-hours."]}}